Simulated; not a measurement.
{"formula": "CsAgZnCl5", "space_group": "C2/c", "property": "Bader charges", "method": {"name": "r²SCAN+rVV10, with Bader's analysis of the density", "program": "our DFT code", "known_error": "In our tests on over 100 crystals, our DFT code's and VASP's mean charges of an element differed by 0.01 e in the median, and by about 0.3 e at most, in perchlorates, where our DFT code's match a calculation with all the electrons."}, "notes": ["Sites are numbered by element in the order of the structure's list, and are given only where an element's atoms differ by 0.05 e or more.", "A Bader charge is not an oxidation state: in a salt it's usually smaller, and in an alloy it also counts how the atoms share the space.", "Our own script averages the atoms' charges, and gives any maximum of the density on a bond between two like atoms of a non-metal or metalloid to those atoms.", "The remaining notes are on the crystal's structure and ground state.", "r²SCAN+rVV10 can choose the wrong magnetic order, or give one to a crystal that really has none."], "caution": "The crystal's structure or ground state is in some doubt; see the notes after the results.", "values": {"mean_charges_e": {"Cs": 0.88, "Ag": 0.87, "Zn": 1.18, "Cl": -0.58}, "charges_of_unlike_sites_e": {"Cl1": -0.45, "Cl2": -0.56, "Cl3": -0.68}, "mean_basin_volumes_Å3": {"Cs": 37.3, "Ag": 17.2, "Zn": 12.6, "Cl": 31.7}}, "structure": {"cell": {"a": 9.203, "b": 11.835, "c": 8.988, "beta": 109.88}, "sites": [["Cs", "4e", 0, 0.3596, 0.25], ["Ag", "4a", 0, 0, 0], ["Zn", "4e", 0, 0.7031, 0.25], ["Cl", "4e", 0, 0.0685, 0.25], ["Cl", "8f", 0.1128, 0.1857, 0.6076], ["Cl", "8f", 0.1786, 0.3985, 0.9332]], "relaxed_in": "r²SCAN+rVV10", "starting_structure": "a calculated one from the Alexandria database"}, "ground_state": {"method": "r²SCAN+rVV10", "program": "our DFT code", "energy_above_hull_meV_per_atom": 59, "magnetic_order": "antiferromagnetic"}, "notes_on_the_results": {"notes": ["The basins leave out 2% of the cell, where the density is under 0.001 electrons per bohr³.", "The remaining notes are on the crystal's structure and ground state.", "In r²SCAN+rVV10, a gap as narrow as this crystal's is often half the real one, or less."]}, "run_times": {"this_property": ["Our DFT code, r²SCAN+rVV10 single point with Bader charges (16 atoms, 100 k-points, spin-polarised): 63 s on 16 vCPUs (Intel Xeon)."]}}